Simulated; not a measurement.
{"formula": "Lu2CBr2", "space_group": "P-3m1", "property": "electric field gradients and quadrupole couplings", "method": {"name": "r²SCAN+rVV10", "program": "dft", "known_error": "In our tests on 74 crystals, 83 quadrupole couplings of various elements lay typically 10% from the measured ones, and within 25% four times in five, though small ones can be far off."}, "notes": ["The gradients are for atoms at rest. Vzz is the tensor's principal value of largest size. A coupling is the size of eQVzz/h, for the isotope's tabulated quadrupole moment Q (Stone, IAEA, INDC(NDS)-0833, 2021).", "Spin–orbit coupling is left out, which can move the gradients at and beside Lu. In our tests it moved some heavy elements' by next to nothing, and Bi's in Bi₂Se₃ by over half."], "caution": "The crystal's structure or ground state is in some doubt; see the notes after the results.", "structure": {"cell": {"a": 3.638, "c": 9.592}, "sites": [["Lu", "2d", "1/3", "2/3", 0.1331], ["C", "1a", 0, 0, 0], ["Br", "2d", "1/3", "2/3", 0.6694]], "relaxed_in": "r²SCAN+rVV10", "starting_structure": "a calculated one from the Alexandria database"}, "values": {"sites": {"Lu": {"Vzz_1e21_V_per_m2": 2.89, "asymmetry": 0.0, "isotope": "175Lu", "quadrupole_coupling_size_MHz": 244, "highest_NQR_line_MHz": 52.2}, "C": {"Vzz_1e21_V_per_m2": 0.118, "asymmetry": 0.0}, "Br": {"Vzz_1e21_V_per_m2": 5.62, "asymmetry": 0.0, "Vzz_axis": "along c", "isotope": "79Br", "quadrupole_coupling_size_MHz": 41.9, "highest_NQR_line_MHz": 21.0}}}, "ground_state": {"method": "r²SCAN+rVV10", "program": "dft", "energy_above_hull_meV_per_atom": 0, "magnetic_order": "none"}, "notes_on_the_results": {"notes": ["By Löwdin's projections, Br's p orbital along the axis of Vzz holds 1.76 electrons, and the two across it 1.77 each on average. These counts move charge from anions to cations, so they compare only between sites with like neighbours, and to about 0.03 electron. In our tests an imbalance of under 0.2 electron followed the gradient poorly.", "The remaining notes are on the crystal's structure and ground state.", "At its size, the gap in r²SCAN+rVV10 is typically 20 to 40% too narrow, by our tests, and can be under half the real one."]}, "run_times": {"this_property": ["r²SCAN+rVV10 single point with electric field gradients (5 atoms, 400 k-points): 13 s on 4 vCPUs (Intel Xeon).", "r²SCAN+rVV10 single point (5 atoms, 400 k-points): 13 s on 4 vCPUs (Intel Xeon).", "Together these used 1.7 vCPU-minutes."]}}